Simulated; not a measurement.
{"formula": "Fe2C", "space_group": "P-31m", "property": "Bader charges", "method": {"name": "r²SCAN, with Bader's analysis of the density", "program": "our DFT code", "known_error": "In our tests on over 100 crystals, our DFT code's and VASP's mean charges of an element differed by 0.01 e in the median, and by about 0.3 e at most, in perchlorates, where our DFT code's match a calculation with all the electrons."}, "notes": ["Sites are numbered by element in the order of the structure's list, and are given only where an element's atoms differ by 0.05 e or more.", "A Bader charge is not an oxidation state: in a salt it's usually smaller, and in an alloy it also counts how the atoms share the space.", "Our own script averages the atoms' charges, and gives any maximum of the density on a bond between two like atoms of a non-metal or metalloid to those atoms.", "Electrons between the atoms, as in an electride, count as an atom's unless the density has a maximum there.", "The remaining notes are on the crystal's structure and ground state.", "r²SCAN puts the magnetic metals Cr, Fe and Co too low in energy beside many of their compounds, so one that has been made can seem unstable, most of all where that element is among its competing phases.", "r²SCAN can give a metal moments that are too large, or that the real one lacks, and can choose the wrong order."], "caution": "The crystal's structure or ground state is in some doubt; see the notes after the results.", "structure": {"cell": {"a": 4.842, "c": 4.214}, "sites": [["Fe", "6k", 0.342, 0, 0.244], ["C", "1a", 0, 0, 0], ["C", "2d", "1/3", "2/3", 0.5]], "relaxed_in": "r²SCAN", "starting_structure": "a calculated one from the Alexandria database"}, "values": {"mean_charges_e": {"Fe": 0.64, "C": -1.29}, "charges_of_unlike_sites_e": {"C1": -1.35, "C2": -1.26}, "mean_basin_volumes_Å3": {"Fe": 9.8, "C": 8.8}}, "ground_state": {"method": "r²SCAN", "program": "our DFT code", "energy_above_hull_meV_per_atom": 199, "magnetic_order": "ferromagnetic", "kind_of_order_is_decided_in_this_method": false}, "notes_on_the_results": {"notes": ["The remaining notes are on the crystal's structure and ground state.", "The magnetic order is undecided, since the lowest states are too close to rank with confidence."]}, "run_times": {"this_property": ["Our DFT code, r²SCAN single point with Bader charges (9 atoms, 1,200 k-points, spin-polarised): 24 s on 16 vCPUs (Intel Xeon)."]}}